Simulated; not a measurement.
{"formula": "Sc3RhC4", "space_group": "Immm", "property": "plasma frequency and Fermi velocity", "method": {"name": "r²SCAN", "program": "The DFT code and BoltzTraP2 26.3.1", "known_error": "In our tests on 28 metals, its plasma frequencies missed the measured ones by 13% in the median and were mostly too high, most of all in the magnets Fe and FeSn, at 1.7 and 2.6 times the measured."}, "notes": ["BoltzTraP2 interpolated the bands from 941 irreducible k-points. The sums over the Fermi surface are at 300 K, without spin–orbit coupling. The plasma frequency is Drude's, unscreened. All electrons are taken to have one mean free path λ, which isn't calculated. Correlations that make electrons heavier are left out.", "The remaining notes are on the crystal's structure and ground state.", "A measured crystal that otherwise matches it is reported with a distortion to a lower symmetry, which the calculated one lacks."], "values": {"plasma_frequency_eV": 3.51, "rms_fermi_velocity_1e5_m_per_s": 4.27, "resistivity_times_mean_free_path_1e-16_ohm_m2": 18.0, "lowest_plasma_frequency_eV": 1.45, "highest_plasma_frequency_eV": 4.2, "resistivity_times_mean_free_path_along_best_axis_1e-16_ohm_m2": 11.9, "resistivity_times_mean_free_path_along_worst_axis_1e-16_ohm_m2": 93.7}, "structure": {"cell": {"a": 3.393, "b": 4.473, "c": 12.209}, "sites": [["Sc", "2a", 0, 0, 0], ["Sc", "4j", 0.5, 0, 0.3108], ["Rh", "2c", 0.5, 0.5, 0], ["C", "8l", 0, 0.3394, 0.3713]], "relaxed_in": "r²SCAN", "starting_structure": "a calculated one from the Materials Project"}, "ground_state": {"method": "r²SCAN", "program": "dft", "energy_above_hull_meV_per_atom": 0, "magnetic_order": "none"}, "notes_on_the_results": {"notes": ["The plasma frequency is 4.20 eV along a, 4.16 along b and 1.45 along c, with a root mean square of 3.51.", "The resistivity times λ is 11.9 × 10⁻¹⁶ Ω m² along b, 13.9 along a and 93.7 along c, with a harmonic mean of 18.0."]}, "run_times": {"this_property": ["r²SCAN single point with band energies (8 atoms, 480 k-points, bands at 145 k-points): 7 s on 4 vCPUs (AMD EPYC).", "r²SCAN single point with band energies, 4 runs (8 atoms, 480 k-points): from 4 s (bands at 320 k-points) to 12 s (bands at 941 k-points) on 16 vCPUs, summing to 26 s.", "BoltzTraP2, band interpolation and Boltzmann transport, 3 runs (8 atoms, 3 bands): from 4 s (408 irreducible k-points) to 9 s (941 irreducible k-points) on 4 vCPUs (Intel Xeon), summing to 18 s.", "Together these used 8.6 vCPU-minutes."]}}